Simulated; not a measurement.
{"formula": "CaMgSi", "space_group": "Pnma", "property": "relaxed structure and ground state", "method": {"name": "vdW-DF3-opt2", "program": "VASP 6.6.1", "in_general": "The crystal is relaxed with density functional theory in VASP, a plane-wave PAW code, using vdW-DF3-opt2, a nonlocal van der Waals functional, with spin. DFT starts from a learned potential's guess (PET-MAD or PET-OMat) where that lies near the starting structure, and from the starting structure too where the guess goes far. A few collinear magnetic orders are tried wherever a moment survives, and the relaxation keeps the starting symmetry unless such an order lowers it. All this is at 0 K, for perfectly ordered crystals, without zero-point energy, spin–orbit coupling or a Hubbard U. VASP gives the energies, forces and stresses, and our own optimiser moves the atoms and the cell, with the stress corrected for the finite cutoff."}, "values": {"volume_Å3_per_atom": 22.39, "density_g_per_cm3": 2.29, "formation_energy_eV_per_atom": -0.486, "band_gap_eV": 0.0, "magnetic_order": "none"}, "structure": {"cell": {"a": 7.402, "b": 4.401, "c": 8.247}, "sites": [["Ca", "4c", 0.0192, 0.25, 0.1809], ["Mg", "4c", 0.1449, 0.25, 0.5635], ["Si", "4c", 0.2689, 0.25, 0.8845]], "relaxed_in": "vdW-DF3-opt2", "starting_structure": "a measured one from the Crystallography Open Database", "before_relaxation": {"space_group": "Pnma", "cell": {"a": 7.475, "b": 4.427, "c": 8.315}, "sites": [["Ca", "4c", 0.0194, 0.25, 0.1808], ["Mg", "4c", 0.1442, 0.25, 0.5638], ["Si", "4c", 0.2707, 0.25, 0.8856]]}}, "measured": ["Measured at an unlisted temperature: a = 7.475 Å, b = 4.427 Å and c = 8.315 Å (Whalen et al., Chemistry of Materials, 2010; COD 4000954). The relaxed volume is 2.4% smaller. In the measured cell, the relaxed fractional coordinates put every atom within 0.02 Å of its measured place."], "notes_on_the_results": {"notes": ["Relaxed CaMgSi: space group Pnma, 12 atoms in the primitive cell, 22.39 Å³ per atom, 2.29 g/cm³", "Neighbours: Ca has 5 Si (1 at 3.06, 2 at 3.11 and 2 at 3.18 Å), 6 Mg at 3.28 to 3.46 Å and 2 Ca at 3.72 Å. Mg has 4 Si (2 at 2.73, 1 at 2.80 and 1 at 2.82 Å), 2 Mg at 3.25 Å and 6 Ca at 3.28 to 3.46 Å. Si has 4 Mg (2 at 2.73, 1 at 2.80 and 1 at 2.82 Å) and 5 Ca (1 at 3.06, 2 at 3.11 and 2 at 3.18 Å).", "Formation energy: −0.486 eV per atom, from fcc Ca (space group Fm-3m), hcp Mg (space group P6_3/mmc) and Si (space group Fd-3m).", "Magnetism: no moments survive from a start with parallel spins.", "Band gap (vdW-DF3-opt2): none, as the valence and conduction bands overlap, by at least 0.08 eV. The density of states at the Fermi level, averaged over about 0.1 eV, is 0.05 per eV per atom."]}, "run_times": {"this_calculation": ["VASP, vdW-DF3-opt2 single point, 2 runs (12 atoms): 94 s (24 k-points, spin-polarised, light settings) and 2.7 min (168 k-points) on 16 vCPUs.", "The learned potential PET-OMat, finite-difference Hessian to precondition DFT's relaxation (12 atoms): 12 s on 4 vCPUs (AMD EPYC).", "VASP, vdW-DF3-opt2 relaxation (12 atoms, 72 k-points, 4 steps): 5.8 min on 16 vCPUs (Intel Xeon).", "VASP, vdW-DF3-opt2 single point with band energies (12 atoms, 168 k-points, bands at 413 k-points): 8.8 min on 16 vCPUs (Intel Xeon).", "Together these used 5.1 vCPU-hours."]}}